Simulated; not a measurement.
{"formula": "Ca4Ag3Sn", "space_group": "Pmm2", "property": "orbital make-up of the electronic states", "method": {"name": "r²SCAN, with Löwdin's projections of the states", "program": "our DFT code", "known_error": "In our tests on 61 crystals, our DFT code and VASP agreed within 0.05 eV on a centre and 1 point on a share nine times in ten, but another choice of orbitals often changes a share by 10 to 60% of itself, and typically moves a centre by 0.1 eV, or by 0.3 for an early metal's d and 0.7 for a metal's p."}, "notes": ["Our DFT code projects the states on free atoms' orbitals, made orthogonal by Löwdin's method, and our own script averages over energy, so counts and shares are approximate.", "A shell's centre is the mean energy of the middle 80% of its filled states, over all its element's atoms, and its marks are the means around their 10% and 90% points. Its count includes its share of the bonds, so a formally empty shell has one too.", "Energies are from the Fermi level, and states are counted down to −12 eV, or −17 for Sn 5s and Sn 5p. A shell may have gaps between its marks, so its centre is a mean and needn't be a level. Weight in a distant band can pull a mark far out, and the centre too.", "Densities of states are of both spins, and are converged to about 5%, except beside narrow peaks and in dips. Those at the Fermi level are averaged over about 0.1 eV, so beside a steep edge they take in its tail.", "The empty d shell of Ca is projected on for the shares, and not for the counts.", "The d shell of Ca is wide enough to take in part of the neighbours' states, so its weight at the Fermi level can be too high.", "These states are calculated without spin–orbit coupling, which would split Sn 5p."], "caution": "Some of these results are doubtful; see the notes after them.", "structure": {"cell": {"a": 4.017, "b": 4.761, "c": 11.496}, "sites": [["Ca", "1a", 0, 0, 0], ["Ca", "1b", 0, 0.5, 0.2909], ["Ca", "1c", 0.5, 0, 0.5013], ["Ca", "1d", 0.5, 0.5, 0.7827], ["Ag", "1a", 0, 0, 0.7133], ["Ag", "1b", 0, 0.5, 0.5728], ["Ag", "1c", 0.5, 0, 0.2197], ["Sn", "1d", 0.5, 0.5, 0.0663]], "relaxed_in": "r²SCAN", "starting_structure": "a calculated one from the Alexandria database"}, "values": {"filled_shells": {"Ag 4d": {"electrons_per_atom": 9.9, "centre_eV": -5.02, "lower_mark_eV": -5.6, "upper_mark_eV": -4.5}, "Sn 5s": {"electrons_per_atom": 1.7, "centre_eV": -7.25, "lower_mark_eV": -8.2, "upper_mark_eV": -3.1}, "Sn 5p": {"electrons_per_atom": 4.0, "centre_eV": -1.8, "lower_mark_eV": -4.0, "upper_mark_eV": -0.5}}, "states_at_the_fermi_level_per_eV_per_atom": 0.5, "mean_states_per_eV_per_atom_in_ranges_from_the_fermi_level": {"−1.5 to 0 eV": 0.46, "−0.3 to 0 eV": 0.52, "0 to 0.3 eV": 0.58, "0 to 1.5 eV": 0.64}, "shares_at_the_fermi_level_percent": {"Ca 3d": 41, "Sn 5p": 14, "Ag 4d": 2, "Sn 5s": 1, "the rest": 43}, "states_at_the_fermi_level_per_eV_per_atom_of_its_element": {"Ca 3d": 0.42, "Ag 4d": 0.021, "Sn 5s": 0.02, "Sn 5p": 0.56}}, "ground_state": {"method": "r²SCAN", "program": "our DFT code", "energy_above_hull_meV_per_atom": 64, "magnetic_order": "none"}, "notes_on_the_results": {"notes": ["Within 1.5 eV of the Fermi level the density of states, per eV and atom and averaged over about 0.1 eV, is highest (0.82) at the upper end of that range. Within 1.5 eV of the Fermi level it is lowest (0.30) at −0.40 eV.", "The rest of the states lies in shells that aren't named, such as most elements' outer s, or in no orbital, as between the atoms. At the Fermi level it is so large that the named shells are a poor description. Most metals' empty p shells aren't projected on, so their neighbours' counts and shares take in part of that weight.", "The remaining notes are on the crystal's structure and ground state.", "Another structure of this formula, one from Alexandria in space group R-3m, lies 29 meV per atom below the crystal."]}, "run_times": {"this_property": ["Our DFT code, r²SCAN single point with density of states, 2 runs (8 atoms, 216 k-points, 1,344-point k-mesh for the density of states): 40 to 46 s each on 16 vCPUs (AMD EPYC).", "Of these, the runs added for the analysis of the shells (methods run: r²SCAN) used 12 vCPU-minutes.", "Of these, the runs added for the analysis of the Fermi level (methods run: r²SCAN) used 11 vCPU-minutes.", "A calculation may also rest on runs that weren't added for it."]}}